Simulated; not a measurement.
{"formula": "Nb2MoO8", "space_group": "P1", "property": "surface energy and band edges", "of": {"face": "(1 0 0)", "terminations": ["O, with NbO at 0.40 Å, O at 0.80 Å and O at 1.30 Å beneath it as cut", "O, with O at 0.93 Å and NbO at 1.34 Å beneath it as cut"]}, "method": {"name": "r²SCAN on a slab", "program": "dft"}, "notes": ["The cut breaks 4.9 Nb–O (2.00 to 2.01 Å) and 2.4 Mo–O (2.15 Å) bonds per nm², for the two new faces together.", "The slab's two sides differ, so its energy and stress are their means, and any pair of numbers is in the order of the terminations.", "The slab is bare and stoichiometric. A learned potential (PET-OMat) chose its cut.", "The remaining notes are on the crystal's structure and ground state.", "The gap in r²SCAN is typically 20 to 30% too narrow, by our tests."], "caution": "Some of these results are doubtful; see the notes after them.", "values": {"mean_surface_energy_J_per_m2": null, "ionisation_energy_eV": null, "electron_affinity_eV": null}, "structure": {"cell": {"a": 3.855, "b": 3.982, "c": 10.274, "alpha": 89.59, "beta": 79.19, "gamma": 89.85}, "sites": [["Nb", "1a", 0, 0, 0], ["Nb", "1a", 0.3686, 0.1323, 0.2625], ["Mo", "1a", 0.2764, 0.1532, 0.6317], ["O", "1a", 0.1059, 0.0658, 0.8135], ["O", "1a", 0.238, 0.5828, 0.6315], ["O", "1a", 0.2877, 0.0742, 0.4492], ["O", "1a", 0.3681, 0.5784, 0.2603], ["O", "1a", 0.4761, 0.0607, 0.0486], ["O", "1a", 0.7226, 0.0939, 0.6315], ["O", "1a", 0.8936, 0.072, 0.2135], ["O", "1a", 0.9983, 0.5542, 0.0014]], "relaxed_in": "r²SCAN", "starting_structure": "a calculated one from the Alexandria database", "slab": {"atoms": 55, "thickness_A": 18.9, "surface_cell": {"a": 3.98, "b": 10.27, "gamma": 89.6}}}, "ground_state": {"method": "r²SCAN", "program": "dft", "energy_above_hull_meV_per_atom": 14, "magnetic_order": "none"}, "notes_on_the_results": {"notes": ["As cut, the slab has an electric field inside, from a polar cut or from charge that passes between its sides, and it wasn't relaxed. Another termination of this face needn't have one. Such a field tilts a slab's levels, and makes its energy depend on its thickness. So its figures are unreliable, and none is given as a value."], "on_the_method": {"known_error": "None applies, since it gives no value."}}, "run_times": {"this_property": ["The learned potential PET-OMat, first guess at the structure, which DFT may not use (11 atoms): 11 s on 4 vCPUs (Intel Xeon).", "The learned potential PET-OMat, screening and relaxations of candidate slabs, 6 runs (at most 128 atoms): from 83 s (1 face) to 9.2 min (14 faces) on 16 vCPUs, summing to 23 min.", "r²SCAN single point, 21 runs: from 26 s (33 atoms, 36 k-points, cell with vacuum) to 7.2 min (110 atoms, 40 k-points, cell with vacuum) on 16 vCPUs (AMD EPYC), summing to 35 min.", "r²SCAN single point, 7 runs: from 10 s (11 atoms, 84 k-points) to 18 s (22 atoms, 42 k-points) on 4 vCPUs (AMD EPYC), summing to 96 s.", "r²SCAN single point with band energies, 2 runs (11 atoms, bands at 1 k-point): 9 s (50 k-points) and 10 s (60 k-points) on 4 vCPUs (AMD EPYC).", "HSE06 single point with band energies (11 atoms, 60 k-points, bands at 4 k-points): 25 s on 16 vCPUs (AMD EPYC).", "Together these used 15 vCPU-hours.", "These runs were for 8 cuts of its faces together."]}}